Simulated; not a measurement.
{"formula": "Mg2InNbN4", "space_group": "Pmn2_1", "property": "spontaneous polarisation and its reversal", "method": {"name": "r²SCAN, by the Berry phase along a path from a relaxed non-polar structure, at 0 K", "program": "The DFT code, with our own scripts for that structure, the path, the branch and the barrier", "known_error": "In our tests on 22 ferroelectric phases, the polarisation at 0 K was typically 28% from the one measured at finite temperature and usually too high, by half or more in all five with barriers under 5 meV per atom. At worst it was 6.6 times the measured one in SrBi₂Ta₂O₉ and 3.5 times in Sn₂P₂S₆, or 1.9 and 2.3 times other published values, which we took up only after seeing those misses. No measurement tests the barrier or the field."}, "notes": ["The polarisation is the change from the reference, a non-polar structure halfway to the reversed crystal, on the one branch that the Berry phase follows over 7 points of a path from there to the crystal, which are interpolated and not relaxed. It is the charge that this route carries, and one that moves other atoms, or turns whole molecules, can give another size or the opposite sign.", "The reference was relaxed with its symmetry held, and is given with its own axes, origin and order of sites.", "The shifts of the crystal's sites run from the reference to the crystal, and are measured from the mean of the N atoms.", "The reference is the top of the path. Another route could be easier.", "Of six far references that were found, DFT was given only the two that a learned potential, PET-OMat, chose after relaxing each itself. No value here is the potential's.", "References were sought only in the crystal's primitive cell. An antipolar order that needs a larger cell wasn't tried, and could lie far lower, even below the crystal.", "The remaining notes are on the crystal's structure and ground state.", "The gap in r²SCAN is typically 20 to 30% too narrow, by our tests."], "caution": "Some of these results are doubtful; see the notes after them.", "values": {"spontaneous_polarisation_μC_per_cm2": 111, "switching_barrier_upper_bound_meV_per_atom": 58.1, "polar_well_depth_upper_bound_meV_per_atom": 58.1, "ideal_switching_field_upper_bound_MV_per_cm": 20.1, "its_components_along_the_axes_μC_per_cm2": {"c": -111}, "quanta_between_branches_μC_per_cm2": {"c": 39.4}, "shifts_along_the_polarisation_Å": {"Mg": 0.61, "In": 0.61, "Nb": 0.63, "N1": 0.09, "N2": -0.12, "N3": 0.02}, "reference_band_gap_eV": 2.03, "reference_energy_above_the_crystal_meV_per_atom": 58.1, "reference_structure": {"space_group": "Pmmn", "origin_choice": 2, "cell": {"a": 4.473, "b": 7.234, "c": 6.314}, "sites": [["Mg", "4e", 0.25, 0.0001, 0.1653], ["In", "2a", 0.25, 0.25, 0.6736], ["Nb", "2b", 0.25, 0.75, 0.6714], ["N", "2a", 0.25, 0.25, 0.3293], ["N", "2b", 0.25, 0.75, 0.351], ["N", "4e", 0.25, 0.5196, 0.8324]]}}, "structure": {"cell": {"a": 6.859, "b": 5.931, "c": 5.389}, "sites": [["Mg", "4b", 0.2488, 0.1661, 0], ["In", "2a", 0, 0.3347, 0.4992], ["Nb", "2a", 0, 0.6707, 0.9949], ["N", "2a", 0, 0.3538, 0.0951], ["N", "2a", 0, 0.6785, 0.6355], ["N", "4b", 0.2335, 0.8289, 0.1095]], "relaxed_in": "r²SCAN", "starting_structure": "a calculated one from the Alexandria database"}, "ground_state": {"method": "r²SCAN", "program": "dft", "energy_above_hull_meV_per_atom": 34, "magnetic_order": "none"}, "notes_on_the_results": {"notes": ["The ideal field comes from the path's steepest slope of the energy against the polarisation, with the whole crystal turning over at once. That is 3.3 times the path's mean slope, against 1.5 in a simple double well. Much of it may therefore arise because the points between the ends aren't relaxed. Real crystals switch at far lower fields, by moving the walls between domains, if they don't break down first.", "The path has a gap at every point that was calculated.", "The search went on to far references, which take a large shear, or a shift of over 1.2 Å for some atom or 0.56 Å as a root mean square. Their paths' values are printed only for comparison, since a real crystal may well not switch by so long a route.", "A far one, in space group I4/mmm, lies 153 meV per atom above the crystal. Its unrelaxed path's barrier is 202 meV per atom, and it carries 111 μC/cm²."]}, "run_times": {"this_property": ["r²SCAN relaxation, 3 runs (16 atoms, 48 k-points): from 13 s (2 steps) to 37 s (10 steps) on 4 vCPUs (Intel Xeon), summing to 86 s.", "r²SCAN relaxation, 3 runs (16 atoms): from 7 s (60 k-points, 3 steps) to 27 s (48 k-points, 13 steps) on 16 vCPUs (Intel Xeon), summing to 47 s.", "r²SCAN single point, 3 runs: from 11 s (8 atoms, 432 k-points) to 20 s (16 atoms, 200 k-points) on 4 vCPUs (Intel Xeon), summing to 43 s.", "r²SCAN single point (16 atoms, 216 k-points): 11 s on 16 vCPUs (Intel Xeon).", "r²SCAN single point with band energies (16 atoms, 48 k-points, bands at 78 k-points): 6 s on 16 vCPUs (AMD EPYC).", "r²SCAN single point with band energies, 5 runs: from 10 s (8 atoms, 245 k-points, bands at 8 k-points) to 15 s (16 atoms, 48 k-points, bands at 22 k-points) on 4 vCPUs (Intel Xeon), summing to 60 s.", "r²SCAN single point with Berry-phase polarisation, 18 runs (16 atoms): from 16 s (245 k-points) to 53 s (240 k-points) on 4 vCPUs (Intel Xeon), summing to 10 min.", "The learned potential PET-OMat, screening of polarisation-switching paths (16 atoms, 6 paths): 35 s on 4 vCPUs (AMD EPYC).", "Together these used 74 vCPU-minutes."]}}